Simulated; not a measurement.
{"formula": "Rb2KCeCl6", "space_group": "P2_1/c", "property": "orbital make-up of the electronic states", "method": {"name": "r²SCAN+U (U = 1 eV on Ce), with Löwdin's projections of the states", "program": "dft", "known_error": "We haven't tested it with a U on an f shell, and without a U another choice of orbitals often changes a share by 10 to 60% of itself, and typically moves a centre by 0.1 eV, or by 0.3 for an early metal's d and 0.7 for a metal's p."}, "notes": ["The DFT code projects the states on free atoms' orbitals, made orthogonal by Löwdin's method, and our own script averages over energy, so counts and shares are approximate.", "A shell's centre is the mean energy of the middle 80% of its filled states, over all its element's atoms, and its marks are the means around their 10% and 90% points. Its count includes its share of the bonds, so a formally empty shell has one too.", "Energies are from the valence-band top, and states are counted down to −12 eV, or −17 for Rb 4p, K 3p, Ce 5d and Cl 3p. A shell may have gaps between its marks, so its centre is a mean and needn't be a level. Weight in a distant band can pull a mark far out, and the centre too.", "The U lowers the filled states of the shell that it acts on and raises the empty ones, so these figures depend on its size.", "The shares of the highest filled and the lowest empty state are means over any states that are degenerate with them. Those within 0.3 eV can differ, since a flatter band nearby can outweigh that state.", "The rest of the states lies in shells that aren't named, such as most elements' outer s, or in no orbital, as between the atoms. Most metals' empty p shells aren't projected on, so their neighbours' counts and shares take in part of that weight.", "The d shell of Ce is wide enough to take in part of the neighbours' states, so its weight in the filled states can be too high.", "These states are calculated without spin–orbit coupling, which would split Ce 4f and Rb 4p.", "The remaining notes are on the crystal's structure and ground state.", "In our tests on UO₂, CeO₂ and CeF₃, the gap in r²SCAN+U was about 1 to 3 eV too narrow (against the measured gaps in Chen and Kaltsoyannis, J. Phys. Chem. C 126, 11426, 2022; Lukens et al., Chemical Science, 2023; and Itoh et al., Journal of Luminescence, 2009).", "r²SCAN+U can choose the wrong magnetic order, or give one to a crystal that really has none."], "caution": "The crystal's structure or ground state is in some doubt; see the notes after the results.", "values": {"filled_shells": {"Rb 4p": {"electrons_per_atom": 6.0, "centre_eV": -10.53, "lower_mark_eV": -10.6, "upper_mark_eV": -10.5}, "K 3p": {"electrons_per_atom": 6.0, "centre_eV": -13.1, "lower_mark_eV": -13.2, "upper_mark_eV": -13.1}, "Ce 5d": {"electrons_per_atom": 1.6, "centre_eV": null, "lower_mark_eV": null, "upper_mark_eV": -3.2}, "Ce 4f": {"electrons_per_atom": 1.2, "centre_eV": -0.24, "lower_mark_eV": -2.6, "upper_mark_eV": 0.0}, "Cl 3p": {"electrons_per_atom": 5.6, "centre_eV": -2.92, "lower_mark_eV": -3.7, "upper_mark_eV": -2.4}}, "shares_within_0.3_eV_of_the_valence_band_top_percent": {"Ce 4f": 100}, "shares_within_0.3_eV_of_the_conduction_band_bottom_percent": {"Ce 4f": 96, "Cl 3p": 3, "the rest": 1}, "shares_of_the_highest_filled_state_percent": {"Ce 4f": 100}, "shares_of_the_lowest_empty_state_percent": {"Ce 4f": 96, "Cl 3p": 2, "the rest": 1}, "other_spins_edge_below_the_valence_band_top_eV": 2.32, "other_spins_edge_above_the_conduction_band_bottom_eV": 0.83, "top_and_bottom_have_opposite_spins": false}, "structure": {"cell": {"a": 7.662, "b": 8.156, "c": 13.286, "beta": 124.03}, "sites": [["Rb", "4e", 0.2191, 0.073, 0.7464], ["K", "2a", 0, 0, 0], ["Ce", "2d", 0.5, 0, 0.5], ["Cl", "4e", 0.1551, 0.1842, 0.4467], ["Cl", "4e", 0.2566, 0.7179, 0.4346], ["Cl", "4e", 0.3803, 0.0451, 0.2635]], "relaxed_in": "r²SCAN+U (U = 1 eV on Ce)", "starting_structure": "a calculated one from the Alexandria database"}, "ground_state": {"method": "r²SCAN+U", "program": "dft", "energy_above_hull_meV_per_atom": 19, "magnetic_order": "ferromagnetic", "kind_of_order_is_decided_in_this_method": false}, "notes_on_the_results": {"notes": ["Part of Ce 5d lies far down, among the s bands, which pull its lower mark down to −15.2 eV, and can pull its centre too, which comes out at −5.05 eV, so neither is given as a value.", "The highest energy at which Rb 4p holds most of the states is −10.43 eV, and the next band begins 6.55 eV above that. The highest energy at which K 3p holds most of the states is −13.03 eV, and the next band begins 2.45 eV above that.", "The remaining notes are on the crystal's structure and ground state.", "The magnetic order is undecided, since the lowest states are too close to rank with confidence. The spins lie 7.7 Å or more apart and hardly couple, so they would be paramagnetic at all but the lowest temperatures.", "The electrons with a U may settle in several states, and this is the lowest that a search found in this cell."]}, "run_times": {"this_property": ["r²SCAN+U single point with density of states (20 atoms, 36 k-points, 280-point k-mesh for the density of states, spin-polarised): 2.5 min on 16 vCPUs (Intel Xeon)."]}}